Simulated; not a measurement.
{"material": "amorphous Hf₄₅Ba₂₉Al₁₉Ta₇ oxide", "family": "amorphous high-κ oxides", "design": {"base": "Hf", "second": "Ba", "second_percent": 29, "third": "Ta", "third_percent": 7, "fourth": "Al", "fourth_percent": 19, "nitrogen": 0}, "nominal_atomic_percent": {"Al": 7.17, "Ba": 10.94, "Hf": 16.98, "O": 62.26, "Ta": 2.64}, "method": "The learned potential PET-MAD-S 1.6 cooled 6 melts of about 101 atoms (starting temperature 4300 to 4500 K) at 95 to 99 K/ps, with its pressure corrected to DFT's, to 45% of their starting temperature, and then to 300 K in a few ps. r²SCAN+rVV10 then relaxed each glass's atoms and volume at 0 K. Springs kept the hot anions from pairing. So fast a quench leaves more disorder than a real glass has, and the composition may really crystallise or unmix. VASP then calculated the cells in r²SCAN+rVV10 at one k-point, without spin. A cell counts as relaxed if no force is over 0.15 eV/Å. A learned potential proposes how the ions follow a strain or a field, and directions in which it slides are pinned. That can leave one cell's modulus a fifth too high. The moduli are Voigt's averages, an upper bound. Neighbours are counted within 1.32 times the cation's usual distance to its three nearest anions, and their means are over the cations. The mean bond length averages each kind of bond's median. The formation energy is from the elements' crystals and molecules, whose runs had their own cutoff and k-meshes, with no correction. The electrons' responses are plain r²SCAN's. The spectrum is of independent electrons on a finer mesh, with the empty bands raised by HSE06's shift. Tauc's line is fitted where α is 30,000 to 200,000 per cm, and no gap is given where it ends well below the cells' lowest transitions. The index is at 633 nm, from ε∞ in a finite field, with that spectrum's dispersion.", "check_against_measurements": {"summary": "Against measurements on dense films and bulk glasses of oxides and oxynitrides, this method's mean error, and its root-mean-square error in a change, were: density 1% low and 5% (45 cases); Young's modulus 18% low and 21% (29 cases); index 1% high and 3% (34 cases); dielectric constant κ 3% low and 37% (76 cases); Tauc gap 13% low and 23% (31 cases, and 1 with no value). Over amorphous materials of all sorts, they were 1% high and 2% for 50 bond lengths, and 1% high and 13% for 53 coordination numbers. No formation energy or thermal conductivity was compared.", "properties": {"density": {"bar": "met", "least_change_taken_as_resolved": "12%"}, "Young's modulus": {"bar": "missed, with an error in a change of 21% (23% among films), against a bar of 11% and 64% for predicting no change", "least_change_taken_as_resolved": "26%"}, "refractive index": {"bar": "missed, with an error in a change of 4.1% among films, against a bar of 3.5% and 19% for predicting no change", "least_change_taken_as_resolved": "7%"}, "dielectric constant κ": {"bar": "missed, with an error in a change of 37% (45% among films), against a bar of 15% and 90% for predicting no change", "least_change_taken_as_resolved": "57%"}, "Tauc gap": {"bar": "missed, with an error in a change of 23%, against a bar of 9% and 39% for predicting no change", "least_change_taken_as_resolved": "26%"}, "mean bond length": {"bar": "missed, with an error in a change of 2.7% among films, against a bar of 2% and 22% for predicting no change", "least_change_taken_as_resolved": "4%"}, "mean coordination number": {"bar": "missed, with an error in a change of 13% (15% among films), against a bar of 10% and 69% for predicting no change", "least_change_taken_as_resolved": "17%"}}}, "density_g_per_cm3": {"mean": 6.953, "standard_error": 0.055, "cells": 6}, "youngs_modulus_gpa": {"mean": 92.823, "standard_error": 3.066, "cells": 6}, "refractive_index": {"mean": 1.917, "standard_error": 0.007, "cells": 4}, "static_dielectric_constant": {"mean": 15.582, "standard_error": 0.382, "cells": 4}, "tauc_gap_ev": {"mean": 5.346, "standard_error": 0.058, "cells": 4}, "mean_coordination": {"mean": 6.149, "standard_error": 0.05, "cells": 6}, "mean_bond_length_angstrom": {"mean": 2.302, "standard_error": 0.009, "cells": 6}, "formation_energy_ev_per_atom": {"mean": -3.485, "standard_error": 0.008, "cells": 6}, "reuss_lower_bound_on_youngs_modulus_gpa": 87.427, "neighbours": {"Al": {"O": {"number": 4.295, "median_distance_angstrom": 1.781}}, "Ba": {"O": {"number": 7.848, "median_distance_angstrom": 2.804}}, "Hf": {"O": {"number": 5.961, "median_distance_angstrom": 2.086}}, "O": {"Al": {"number": 0.503, "median_distance_angstrom": 1.781}, "Ba": {"number": 1.378, "median_distance_angstrom": 2.804}, "Hf": {"number": 1.617, "median_distance_angstrom": 2.086}, "Ta": {"number": 0.231, "median_distance_angstrom": 1.948}}, "Ta": {"O": {"number": 5.438, "median_distance_angstrom": 1.948}}}, "spectrum": {"note": "Near and below the gap it includes the defect states that so fast a quench leaves.", "photon_energy_ev": [4.3, 4.8, 5.3, 5.8, 6.3, 6.8, 7.3, 7.8, 8.3], "epsilon_2": [0.0, 0.002, 0.021, 0.238, 0.827, 1.836, 2.935, 3.693, 4.274]}, "notes_on_the_results": {"remarks": ["HSE06's highest filled and lowest empty levels at Γ, which may be a defect's, lie 5.12, 4.84, 5.41, 4.78 eV apart in the cells. It puts the six levels on each side of the gap 1.08 eV further apart, on average, than r²SCAN does.", "Tauc's line is fitted to the cells' mean r²SCAN spectrum of independent electrons, raised by that much, where α is 30,000 to 200,000 cm⁻¹. α first reaches 10,000 cm⁻¹ at 5.60 eV and 100,000 cm⁻¹ at 6.30 eV.", "The cells' own indices are 1.905, 1.935, 1.922, 1.907, and those cells' mean density is 6.952 g/cm³."]}, "run_times": ["melt and quench on the learned potential PET-MAD-S 1.6 (with VASP's single points, to correct its pressure), 6 runs (100 to 101 atoms): 5,413 to 7,638 s each on 4 vCPUs (AMD EPYC, Intel Xeon).", "r²SCAN+rVV10 relaxation in VASP, 6 runs (100 to 101 atoms): 484 to 3,318 s each on 16 vCPUs (AMD EPYC, Intel Xeon).", "r²SCAN response to a field in VASP, 4 runs (100 to 101 atoms): 1,097 to 3,148 s each on 16 vCPUs (AMD EPYC, Intel Xeon).", "r²SCAN+rVV10 force constants in VASP, 4 runs (100 to 101 atoms): 679 to 946 s each on 16 vCPUs (AMD EPYC).", "r²SCAN+rVV10 elastic constants in VASP, 6 runs (100 to 101 atoms): 629 to 2,509 s each on 16 vCPUs (AMD EPYC).", "HSE06 levels in VASP, 4 runs (100 to 101 atoms): 142 to 418 s each on 16 vCPUs (AMD EPYC, Intel Xeon).", "r²SCAN optical spectrum in VASP, 4 runs (100 to 101 atoms): 549 to 1,081 s each on 16 vCPUs (AMD EPYC, Intel Xeon)."]}